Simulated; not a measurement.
{"material": "amorphous Si₆₃Ge₃₇ oxide", "family": "silicate glasses and oxynitrides", "design": {"base": "Si", "second": "Ge", "second_percent": 37, "third": null, "third_percent": 0, "fourth": null, "fourth_percent": 0, "nitrogen": 0}, "nominal_atomic_percent": {"Ge": 12.33, "O": 66.67, "Si": 21.0}, "method": "One cell of this glass, which learned potentials quenched from the melt and DFT then relaxed. One cell's values scatter about the glass's. Springs kept the hot anions from pairing. So fast a quench leaves more disorder than a real glass has, and the composition may really crystallise or unmix. VASP then calculated the cells in r²SCAN+rVV10 at one k-point, without spin. A cell counts as relaxed if no force is over 0.15 eV/Å. A learned potential proposes how the ions follow a strain or a field, and directions in which it slides are pinned. That can leave one cell's modulus a fifth too high. The moduli are Voigt's averages, an upper bound. Neighbours are counted within 1.32 times the cation's usual distance to its three nearest anions, and their means are over the cations. The mean bond length averages each kind of bond's median. The formation energy is from the elements' crystals and molecules, whose runs had their own cutoff and k-meshes, with no correction. The electrons' responses are plain r²SCAN's. The spectrum is of independent electrons on a finer mesh, with the empty bands raised by HSE06's shift. Tauc's line is fitted where α is 30,000 to 200,000 per cm, and no gap is given where it ends well below the cells' lowest transitions. The index is at 633 nm, from ε∞ in a finite field, with that spectrum's dispersion.", "check_against_measurements": {"summary": "Against measurements on dense films and bulk glasses of oxides and oxynitrides, this method's mean error, and its root-mean-square error in a change, were: density 1% low and 5% (45 cases); Young's modulus 18% low and 21% (29 cases); index 1% high and 3% (34 cases); dielectric constant κ 3% low and 37% (76 cases); Tauc gap 13% low and 23% (31 cases, and 1 with no value). Over amorphous materials of all sorts, they were 1% high and 2% for 50 bond lengths, and 1% high and 13% for 53 coordination numbers. No formation energy or thermal conductivity was compared.", "properties": {"density": {"bar": "met", "least_change_taken_as_resolved": "12%"}, "Young's modulus": {"bar": "missed, with an error in a change of 21% (23% among films), against a bar of 11% and 64% for predicting no change", "least_change_taken_as_resolved": "26%"}, "refractive index": {"bar": "missed, with an error in a change of 4.1% among films, against a bar of 3.5% and 19% for predicting no change", "least_change_taken_as_resolved": "7%"}, "dielectric constant κ": {"bar": "missed, with an error in a change of 37% (45% among films), against a bar of 15% and 90% for predicting no change", "least_change_taken_as_resolved": "57%"}, "Tauc gap": {"bar": "missed, with an error in a change of 23%, against a bar of 9% and 39% for predicting no change", "least_change_taken_as_resolved": "26%"}, "mean bond length": {"bar": "missed, with an error in a change of 2.7% among films, against a bar of 2% and 22% for predicting no change", "least_change_taken_as_resolved": "4%"}, "mean coordination number": {"bar": "missed, with an error in a change of 13% (15% among films), against a bar of 10% and 69% for predicting no change", "least_change_taken_as_resolved": "17%"}}}, "atoms_in_the_cell": {"Ge": 12, "O": 66, "Si": 21}, "density_g_per_cm3": 2.72, "youngs_modulus_gpa": 56.809, "mean_coordination": 4.061, "mean_bond_length_angstrom": 1.67, "formation_energy_ev_per_atom": -2.495, "static_dielectric_constant": 4.544, "refractive_index": 1.51, "tauc_gap_ev": 5.629, "bulk_modulus_gpa": 36.094, "shear_modulus_gpa": 22.95, "electronic_dielectric_constant": 2.251, "hse06_gap_between_levels_at_gamma_ev": 5.724, "failures": [], "structure_from_the_learned_potential": {"cubic_cell_side_angstrom": 11.596, "positions_angstrom": {"Ge": [[7.076, 0.104, 1.297], [4.428, 8.832, 6.359], [7.117, 4.546, 2.961], [0.257, 4.326, 6.408], [2.356, 2.764, 1.345], [11.167, 6.252, 8.652], [7.42, 9.328, 10.562], [6.745, 7.046, 4.606], [1.859, 7.236, 11.528], [1.973, 4.165, 8.678], [8.301, 6.941, 2.112], [3.531, 9.369, 0.987]], "O": [[0.787, 7.517, 8.264], [6.884, 10.242, 0.332], [3.927, 0.533, 4.176], [0.531, 1.91, 4.469], [0.182, 7.51, 11.305], [1.793, 2.437, 8.435], [9.22, 0.949, 7.227], [2.994, 1.181, 1.721], [9.51, 7.366, 0.94], [10.729, 5.429, 7.141], [7.802, 5.456, 8.391], [4.207, 2.311, 7.418], [7.565, 3.787, 10.561], [10.956, 3.31, 2.59], [4.952, 5.777, 11.272], [6.031, 5.813, 3.571], [7.796, 6.372, 5.866], [7.093, 3.592, 1.505], [2.37, 5.631, 0.323], [6.508, 7.849, 10.497], [9.653, 7.392, 7.859], [9.148, 3.177, 8.61], [11.2, 11.456, 5.988], [4.82, 8.215, 0.834], [2.578, 0.526, 6.525], [3.34, 9.79, 5.417], [6.898, 6.578, 1.137], [9.615, 3.009, 0.416], [5.355, 7.813, 5.301], [6.738, 3.45, 4.228], [6.504, 3.238, 8.228], [8.793, 10.79, 5.194], [1.989, 3.499, 2.895], [8.672, 5.383, 2.851], [0.637, 4.987, 9.442], [0.803, 2.858, 0.467], [11.15, 2.775, 6.87], [5.554, 10.034, 6.968], [3.427, 7.897, 7.474], [7.483, 8.118, 7.811], [1.512, 11.14, 4.278], [2.167, 8.336, 1.245], [7.627, 1.37, 0.238], [7.799, 7.964, 3.47], [9.051, 8.89, 10.018], [7.289, 10.276, 9.07], [3.07, 10.476, 11.303], [5.617, 0.672, 2.063], [1.884, 4.665, 6.985], [9.614, 9.984, 7.57], [10.031, 6.18, 10.051], [3.673, 3.485, 0.445], [4.761, 10.077, 9.438], [2.153, 9.739, 8.858], [8.183, 11.066, 2.492], [10.558, 0.051, 3.459], [6.475, 1.702, 6.064], [8.382, 1.486, 4.106], [5.93, 0.666, 8.38], [3.174, 0.492, 9.14], [3.4, 4.522, 9.608], [11.016, 5.182, 0.732], [8.664, 3.207, 6.04], [3.864, 10.341, 2.355], [0.334, 4.516, 4.696], [2.767, 7.541, 10.045]], "Si": [[10.531, 6.516, 11.557], [7.992, 2.966, 0.302], [2.908, 1.429, 7.845], [5.86, 10.667, 8.412], [3.243, 10.594, 9.706], [9.594, 2.533, 7.198], [3.614, 4.872, 11.182], [2.883, 11.311, 5.137], [5.753, 7.105, 0.134], [4.1, 0.338, 2.562], [8.963, 0.016, 3.788], [11.007, 3.588, 0.998], [0.564, 3.304, 3.659], [5.787, 2.003, 7.5], [7.759, 3.933, 8.964], [8.883, 8.821, 8.381], [8.158, 6.673, 7.41], [0.149, 0.345, 4.535], [9.697, 11.175, 6.507], [7.57, 2.435, 5.126], [2.247, 8.131, 8.602]]}}, "structure_relaxed_by_dft": {"cubic_cell_side_angstrom": 11.539, "positions_angstrom": {"Ge": [[7.015, 0.118, 1.284], [4.414, 8.785, 6.334], [7.078, 4.539, 2.938], [0.246, 4.33, 6.352], [2.342, 2.724, 1.318], [11.08, 6.245, 8.61], [7.349, 9.266, 10.522], [6.728, 7.032, 4.559], [1.874, 7.163, 11.487], [1.936, 4.13, 8.638], [8.31, 6.917, 2.111], [3.551, 9.271, 1.041]], "O": [[0.802, 7.466, 8.22], [6.774, 10.208, 0.312], [3.914, 0.528, 4.2], [0.583, 1.927, 4.442], [0.21, 7.466, 11.197], [1.737, 2.399, 8.419], [9.154, 0.962, 7.198], [2.931, 1.134, 1.753], [9.536, 7.37, 0.974], [10.648, 5.419, 7.089], [7.751, 5.461, 8.338], [4.156, 2.293, 7.402], [7.492, 3.805, 10.511], [10.904, 3.269, 2.56], [4.957, 5.689, 11.231], [5.992, 5.832, 3.495], [7.795, 6.339, 5.796], [7.058, 3.552, 1.509], [2.371, 5.546, 0.326], [6.415, 7.804, 10.414], [9.599, 7.387, 7.84], [9.099, 3.19, 8.576], [11.146, 11.434, 5.953], [4.83, 8.098, 0.914], [2.543, 0.482, 6.53], [3.289, 9.706, 5.401], [6.957, 6.516, 1.073], [9.56, 3.0, 0.377], [5.341, 7.78, 5.27], [6.661, 3.478, 4.227], [6.453, 3.254, 8.178], [8.74, 10.751, 5.164], [1.993, 3.531, 2.838], [8.654, 5.353, 2.864], [0.605, 4.961, 9.392], [0.797, 2.823, 0.427], [11.089, 2.773, 6.811], [5.516, 10.039, 6.899], [3.45, 7.836, 7.463], [7.421, 8.095, 7.722], [1.499, 11.075, 4.24], [2.171, 8.245, 1.284], [7.571, 1.361, 0.202], [7.777, 7.969, 3.436], [8.984, 8.827, 9.998], [7.291, 10.197, 8.99], [3.113, 10.383, 11.292], [5.57, 0.7, 2.063], [1.879, 4.632, 6.941], [9.58, 9.951, 7.541], [9.946, 6.14, 10.016], [3.682, 3.396, 0.415], [4.775, 10.018, 9.393], [2.166, 9.676, 8.843], [8.136, 11.007, 2.459], [10.497, 0.104, 3.429], [6.419, 1.691, 6.037], [8.294, 1.5, 4.056], [5.925, 0.683, 8.372], [3.167, 0.487, 9.145], [3.385, 4.481, 9.54], [10.981, 5.162, 0.737], [8.603, 3.21, 6.004], [3.884, 10.259, 2.4], [0.332, 4.537, 4.641], [2.799, 7.48, 10.017]], "Si": [[10.493, 6.494, 11.5], [7.939, 2.957, 0.28], [2.866, 1.4, 7.838], [5.851, 10.63, 8.355], [3.256, 10.526, 9.695], [9.536, 2.542, 7.164], [3.617, 4.797, 11.118], [2.853, 11.234, 5.132], [5.747, 7.023, 0.137], [4.071, 0.324, 2.586], [8.903, 0.035, 3.756], [10.954, 3.562, 0.969], [0.579, 3.315, 3.619], [5.74, 2.008, 7.474], [7.706, 3.948, 8.918], [8.789, 8.824, 8.353], [8.128, 6.659, 7.346], [0.155, 0.372, 4.499], [9.647, 11.139, 6.476], [7.498, 2.442, 5.097], [2.26, 8.068, 8.578]]}}, "run_times": ["melt and quench on the learned potential PET-MAD-S 1.6 (with VASP's single points, to correct its pressure), 6 runs (99 to 102 atoms): 6,872 to 10,758 s each on 4 vCPUs (AMD EPYC).", "r²SCAN+rVV10 relaxation in VASP, 6 runs (99 to 102 atoms): 519 to 1,126 s each on 16 vCPUs (AMD EPYC, Intel Xeon).", "r²SCAN response to a field in VASP, 4 runs (99 to 102 atoms): 1,410 to 2,444 s each on 16 vCPUs (AMD EPYC, Intel Xeon).", "r²SCAN+rVV10 force constants in VASP, 4 runs (99 to 102 atoms): 1,139 to 3,195 s each on 16 vCPUs (AMD EPYC, Intel Xeon).", "r²SCAN+rVV10 elastic constants in VASP, 6 runs (99 to 102 atoms): 1,441 to 3,638 s each on 16 vCPUs (AMD EPYC, Intel Xeon).", "HSE06 levels in VASP, 4 runs (99 to 102 atoms): 204 to 320 s each on 16 vCPUs (AMD EPYC, Intel Xeon).", "r²SCAN optical spectrum in VASP, 4 runs (99 to 102 atoms): 504 to 1,107 s each on 16 vCPUs (AMD EPYC).", "r²SCAN response to a field in VASP (again, by damped steps, as the Born charges had missed their sum rule) (102 atoms): 3,718 s on 16 vCPUs (Intel Xeon)."]}